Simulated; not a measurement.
{"material": "5 layers of WSe₂, stacked as AbA BaB CbC BaB AbA", "series": ["5 layers of WSe₂: the stacking changes"], "method": "Plane-wave PAW DFT in VASP, with static nuclei and a dipole correction, for a free-standing stack. It's relaxed in r²SCAN+rVV10 at 380 eV and 12×12 k-points, and again in each of rev-vdW-DF2, optB86b-vdW and LDA, on that method's own lattice. The lattice is the lone layer's. HSE06-D3(BJ) gives single points on the r²SCAN+rVV10 structures, at 350 eV and 6×6 k-points. Levels are generalised Kohn–Sham ones, on the mesh and the lines of symmetry, or for HSE06 on its mesh and at the main method's edges and valleys. Spin–orbit coupling is left out unless it's named, and starts with spin were tried in r²SCAN+rVV10. Each layer's type of structure is assumed, and it may never have been made in that form. The stacking is chosen, and keeps its threefold symmetry. It needn't be the lowest. The FFT grids are set by hand, so that compared runs share them, and VASP warns wherever one is under its accurate size.", "definitions": "A stacking's letters are its planes' sites from the bottom, with capitals for the anions and a space between layers. Two layers are parallel if the sites run the same way from the first plane of each to its second. The binding energy is against the layers alone on the same lattice, per area of one interface, and a spacing is between the facing planes of atoms. The potential's step is the electrostatic potential in the vacuum above less that below, and so is positive where the dipole points up. An electron's vacuum level is that much higher below than above. The polarisation is the dipole per area, which is ε₀ times the step. The moved electrons are those that cross the middle of a gap as the layers are put together.", "known_errors": ["Against measurements, r²SCAN+rVV10's mean absolute error, as a share of their mean, is 16% for the steps of BN's and four dichalcogenides' parallel stacks of 2 to 6 layers (chiefly Wang et al., arXiv:2108.07659, and Cao et al., arXiv:2407.20303; 14 values, mostly too low; 18% in changes between like cases, with 13 of 16 the right way; mark met); 0.3% for hexagonal layers' lattice constants, against their bulk crystals' (11 values, mostly too high; 2.2% in changes between like cases, with 53 of 53 the right way; mark met); 1.6% for the distances between layers' middles, against their bulk crystals' (13 values, mostly too high; 3.4% in changes between like cases, with 67 of 67 the right way; mark met). The marks are our own, and were set beforehand.", "r²SCAN+rVV10's steps are 10% off measured ones in bilayers and 20% in thicker stacks, for BN and dichalcogenides. It puts MoS₂'s above those of WS₂, MoSe₂ and WSe₂, where the one study of all four puts it lowest.", "The LDA has no long-range dispersion. Its binding energies in an early sample of bilayers differ from r²SCAN+rVV10's by 34% (144 cases, mostly below, and 50% at worst).", "Band edges and gaps weren't checked against measurements. These methods' gaps, HSE06's included, are usually under a free layer's quasiparticle gap."], "layers": [{"layer": "WSe₂", "structure": "trigonal prismatic (H)", "r²SCAN+rVV10": {"own_lattice_constant_A": 3.303, "strain_percent": 0.0, "size_of_its_own_step_V": 0.0}}], "each_layer_against_the_one_below": ["antiparallel", "parallel", "parallel", "antiparallel"], "lattice_constant_A": {"r²SCAN+rVV10": 3.303, "rev-vdW-DF2": 3.299, "optB86b-vdW": 3.297, "LDA": 3.252}, "binding_energy_meV_per_A2": {"r²SCAN+rVV10": 22.21, "LDA": 12.94}, "spacings_from_the_bottom_A": {"r²SCAN+rVV10": [3.266, 3.273, 3.273, 3.266], "rev-vdW-DF2": [3.176, 3.186, 3.186, 3.176], "optB86b-vdW": [3.187, 3.199, 3.199, 3.187], "LDA": [3.065, 3.091, 3.091, 3.065]}, "potential's_step_mV": {"r²SCAN+rVV10": 0.0, "rev-vdW-DF2": 0.0, "optB86b-vdW": 0.0, "LDA": 0.0, "HSE06-D3(BJ)": -0.1}, "methods_agree_on_its_sign": "too small to tell", "polarisation_pC_per_m": {"r²SCAN+rVV10": 0.0, "rev-vdW-DF2": 0.0, "optB86b-vdW": 0.0, "LDA": 0.0, "HSE06-D3(BJ)": -0.001}, "rise_of_the_mean_potential_at_the_atoms_from_each_layer_to_the_next_mV": {"r²SCAN+rVV10": [7.9, 47.2, -47.2, -7.9], "rev-vdW-DF2": [10.8, 51.3, -51.3, -10.8], "rev-vdW-DF2 with spin–orbit coupling": [10.7, 50.7, -50.7, -10.7], "optB86b-vdW": [9.8, 48.7, -48.7, -9.8], "LDA": [14.3, 61.9, -61.9, -14.3], "HSE06": [8.1, 44.4, -44.5, -8.1]}, "electrons_moved_up_across_each_gap_1e12_per_cm2": {"r²SCAN+rVV10": [-0.08, -1.46, 1.46, 0.08]}, "gap_eV": {"r²SCAN+rVV10": 1.241, "rev-vdW-DF2": 1.051, "rev-vdW-DF2 with spin–orbit coupling": 0.913, "optB86b-vdW": 1.076, "LDA": 0.967, "HSE06": 1.634}, "valence_and_conduction_edges_against_the_vacuum_above_eV": {"r²SCAN+rVV10": [-5.084, -3.842], "rev-vdW-DF2": [-5.107, -4.055], "rev-vdW-DF2 with spin–orbit coupling": [-5.052, -4.139], "optB86b-vdW": [-5.069, -3.992], "LDA": [-5.089, -4.122], "HSE06": [-5.258, -3.623]}, "their_places": {"r²SCAN+rVV10": ["Γ, with 6%, 27%, 33%, 27% and 6% on the layers from the bottom", "0.53 of the way from Γ to K, with 9%, 23%, 36%, 23% and 9% on the layers from the bottom"], "rev-vdW-DF2 with spin–orbit coupling": ["Γ, with 7%, 27%, 33%, 27% and 7% on the layers from the bottom", "0.56 of the way from Γ to K, with 5%, 24%, 43%, 24% and 5% on the layers from the bottom"], "HSE06": ["Γ, with 6%, 27%, 34%, 27% and 6% on the layers from the bottom", "0.53 of the way from Γ to K, with 9%, 23%, 35%, 23% and 9% on the layers from the bottom"]}, "r²SCAN+rVV10_structure": {"cell_A": [[2.8606, -1.6516, 0.0], [2.8606, 1.6516, 0.0], [0.0, 0.0, 44.0]], "fractional_positions": {"Se": "0.0000 0.0000 0.1619; 0.0000 0.0000 0.2377; 0.3333 0.3333 0.3119; 0.3333 0.3333 0.3877; 0.6667 0.6667 0.4621; 0.6667 0.6667 0.5379; 0.3333 0.3333 0.6123; 0.3333 0.3333 0.6881; 0.0000 0.0000 0.7623; 0.0000 0.0000 0.8381", "W": "0.3333 0.3333 0.1998; 0.0000 0.0000 0.3498; 0.3333 0.3333 0.5000; 0.0000 0.0000 0.6502; 0.3333 0.3333 0.8002"}}, "run_times": ["r²SCAN+rVV10 relaxation in VASP, 3 runs (3 atoms): 64 to 112 s each on 8 vCPUs (AMD EPYC).", "r²SCAN+rVV10 relaxation in VASP (15 atoms): 775 s on 16 vCPUs (AMD EPYC).", "r²SCAN+rVV10 single point and bands in VASP (15 atoms): 255 s on 32 vCPUs (AMD EPYC).", "rev-vdW-DF2 relaxation in VASP, 2 runs (3 atoms): 71 to 74 s each on 8 vCPUs (AMD EPYC).", "rev-vdW-DF2 relaxation in VASP (15 atoms): 272 s on 16 vCPUs (Intel Xeon).", "rev-vdW-DF2 single point and bands in VASP (15 atoms): 211 s on 16 vCPUs (AMD EPYC).", "rev-vdW-DF2 single point and bands with spin–orbit coupling in VASP (15 atoms): 836 s on 32 vCPUs (AMD EPYC).", "optB86b-vdW relaxation in VASP, 2 runs (3 atoms): 71 to 81 s each on 8 vCPUs (AMD EPYC, Intel Xeon).", "optB86b-vdW relaxation in VASP (15 atoms): 367 s on 16 vCPUs (AMD EPYC).", "optB86b-vdW single point and bands in VASP (15 atoms): 262 s on 16 vCPUs (AMD EPYC).", "LDA relaxation in VASP, 2 runs (3 atoms): 26 to 29 s each on 8 vCPUs (AMD EPYC).", "LDA relaxation in VASP (15 atoms): 371 s on 16 vCPUs (AMD EPYC).", "LDA single point and bands in VASP (15 atoms): 262 s on 16 vCPUs (AMD EPYC).", "r²SCAN+rVV10 single points with spin in VASP (15 atoms): 1,131 s on 16 vCPUs (AMD EPYC).", "r²SCAN+rVV10 single points of the layers, together and alone, in VASP (15 atoms): 576 s on 16 vCPUs (Intel Xeon).", "HSE06-D3(BJ) single point in VASP (15 atoms): 1,112 s on 32 vCPUs (AMD EPYC)."]}